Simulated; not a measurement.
{"formula": "MoO2Cl2·H2O", "space_group": "Pmn2_1", "property": "Pockels effect", "method": {"name": "r²SCAN perturbation theory for χ⁽²⁾, the Raman tensors and the Born charges, and r²SCAN+rVV10 finite displacements for the vibrations at Γ, in a clamped cell at 0 K and at low optical frequency", "program": "The DFT code, with our own scripts for combining those by Veithen, Gonze and Ghosez's formula", "known_error": "In our tests on ten bulk crystals with gaps over 1.5 eV in r²SCAN, a main entry was typically 16% from the measured one and 0.6 to 1.3 times it, but three or four times off against films of AlN and GaN, and other entries were rougher."}, "notes": ["r is in Voigt's notation, with x, y and z along a, b and c. Symmetry gives the entries that aren't listed, and all change sign in the inverted crystal.", "Each largest value is over all polarisations of the light and directions of the field. The field's sense, which isn't given, is the one that makes r positive, and its parts' signs follow that.", "A field E changes the refractive index n by −n³rE/2.", "The groups that contain hydrogen are held in one orientation here. In a real crystal such groups often turn or are disordered, which can average their share of the effect away.", "The remaining notes are on the crystal's structure and ground state.", "The gap in r²SCAN+rVV10 is typically 20 to 30% too narrow, by our tests."], "values": {"largest_r_pm_per_V": 1.48, "largest_n3r_pm_per_V": 8.83, "largest_n3r_over_the_permittivity_along_the_field_pm_per_V": 1.7, "of_the_largest_r": {"light_polarised": "at θ = 36° from z and φ = 90° from x", "field": "at θ = 63° from z and φ = 90° from x", "electrons_part_pm_per_V": 0.72, "ions_part_pm_per_V": 0.75, "clamped_permittivity_along_the_field": 7.34, "vibrations_that_give_most": [{"frequency_cm-1": 401, "part_pm_per_V": 0.6, "kinetic_energy": "44% on O, 30% on H and 16% on Mo"}, {"frequency_cm-1": 268, "part_pm_per_V": 0.33, "kinetic_energy": "79% on O and 17% on Mo"}]}, "of_the_largest_n3r": {"light_polarised": "at θ = 48° from z and φ = 90° from x", "field": "at θ = 77° from z and φ = 90° from x", "refractive_index": 1.843, "r_pm_per_V": 1.41, "electrons_part_pm_per_V": 0.63, "ions_part_pm_per_V": 0.78, "vibrations_that_give_most": [{"frequency_cm-1": 401, "part_pm_per_V": 0.68, "kinetic_energy": "44% on O, 30% on H and 16% on Mo"}, {"frequency_cm-1": 268, "part_pm_per_V": 0.37, "kinetic_energy": "79% on O and 17% on Mo"}]}, "of_the_largest_n3r_over_the_permittivity": {"light_polarised": "at θ = 46° from z and φ = 0° from x", "field": "at θ = 20° from z and φ = 0° from x", "refractive_index": 1.823, "r_pm_per_V": 1.2, "electrons_part_pm_per_V": 0.86, "ions_part_pm_per_V": 0.34, "clamped_permittivity_along_the_field": 4.27, "vibrations_that_give_most": [{"frequency_cm-1": 320, "part_pm_per_V": -0.64, "kinetic_energy": "44% on H, 26% on O and 25% on Cl"}, {"frequency_cm-1": 1003, "part_pm_per_V": 0.57, "kinetic_energy": "87% on O and 13% on Mo"}]}, "r_pm_per_V": {"r42": 1.38, "r33": 1.27, "r51": 0.8, "r13": 0.74, "r23": -0.46}, "electrons_parts_pm_per_V": {"r42": 0.52, "r33": 0.75, "r51": 0.74, "r13": 0.55, "r23": 0.38}, "ions_parts_pm_per_V": {"r42": 0.86, "r33": 0.51, "r51": 0.06, "r13": 0.18, "r23": -0.84}, "refractive_indices_for_light_polarised": {"along a": 1.963, "along b": 1.991, "along c": 1.699}}, "structure": {"cell": {"a": 9.088, "b": 3.864, "c": 6.831}, "sites": [["Mo", "2a", 0, 0.1929, 0], ["O", "2a", 0, 0.2403, 0.2435], ["O", "2a", 0, 0.2476, 0.6676], ["O", "2a", 0, 0.7458, 0.9695], ["H", "4b", 0.0858, 0.3271, 0.5963], ["Cl", "4b", 0.2504, 0.2696, 0.9376]], "relaxed_in": "r²SCAN+rVV10", "starting_structure": "a calculated one from the Materials Project"}, "ground_state": {"method": "r²SCAN+rVV10", "program": "dft", "energy_above_hull_meV_per_atom": 0, "magnetic_order": "none"}, "notes_on_the_results": {"notes": ["The electrons' response keeps r²SCAN's own gap, which is about 2.7 eV on its k-mesh, though a mesh can miss the band edges. The cell is clamped, as above its acoustic resonances, so the part that a piezoelectric strain adds is left out.", "An assumed error of 0.06 eV/Å² in the force constants could change the r in the largest n³r over the permittivity by about 0.30 pm/V."]}, "run_times": {"this_property": ["r²SCAN DFPT Raman tensors and χ⁽²⁾ with their ground state (16 atoms, 72 k-points, further k-points of its own for the field's response): 43 s on 16 vCPUs (AMD EPYC).", "r²SCAN+rVV10 finite-difference Γ-point phonons with their ground state (16 atoms, 60 k-points): 88 s on 16 vCPUs (AMD EPYC).", "r²SCAN DFPT permittivity and Born charges with their ground state (16 atoms, 60 k-points, further k-points of its own for the field's response): 16 s on 16 vCPUs (AMD EPYC).", "Together these used 39 vCPU-minutes."]}}